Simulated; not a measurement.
{"formula": "Pd3Cd", "space_group": "I4/mmm", "property": "orbital make-up of the electronic states", "method": {"name": "r²SCAN, with Löwdin's projections of the states", "program": "our DFT code", "known_error": "In our tests on 61 crystals, our DFT code and VASP agreed within 0.05 eV on a centre and 1 point on a share nine times in ten, but another choice of orbitals often changes a share by 10 to 60% of itself, and typically moves a centre by 0.1 eV, or by 0.3 for an early metal's d and 0.7 for a metal's p."}, "notes": ["Our DFT code projects the states on free atoms' orbitals, made orthogonal by Löwdin's method, and our own script averages over energy, so counts and shares are approximate.", "A shell's centre is the mean energy of the middle 80% of its filled states, over all its element's atoms, and its marks are the means around their 10% and 90% points. Its count includes its share of the bonds, so a formally empty shell has one too.", "In our tests against measurement (in arXiv:1505.05245 and arXiv:2007.11150), r²SCAN put the d states of Zn and Cd 1.6 to 3.2 eV too high.", "Energies are from the Fermi level, and states are counted down to −12 eV, or −17 for Cd 4d. A shell may have gaps between its marks, so its centre is a mean and needn't be a level. Weight in a distant band can pull a mark far out, and the centre too.", "Densities of states are of both spins, and are converged to about 5%, except beside narrow peaks and in dips. Those at the Fermi level are averaged over about 0.1 eV, so beside a steep edge they take in its tail.", "The rest of the states lies in shells that aren't named, such as most elements' outer s, or in no orbital, as between the atoms. Most metals' empty p shells aren't projected on, so their neighbours' counts and shares take in part of that weight."], "caution": "The crystal's structure or ground state is in some doubt; see the notes after the results.", "structure": {"cell": {"a": 3.999, "c": 7.936}, "sites": [["Pd", "2a", 0, 0, 0], ["Pd", "4d", 0, 0.5, 0.25], ["Cd", "2b", 0, 0, 0.5]], "relaxed_in": "r²SCAN", "starting_structure": "a calculated one from the Materials Project"}, "values": {"filled_shells": {"Pd 4d": {"electrons_per_atom": 9.5, "centre_eV": -2.34, "lower_mark_eV": -4.0, "upper_mark_eV": -0.7}, "Cd 4d": {"electrons_per_atom": 10.0, "centre_eV": -8.69, "lower_mark_eV": -8.8, "upper_mark_eV": -8.2}}, "states_at_the_fermi_level_per_eV_per_atom": 0.54, "mean_states_per_eV_per_atom_in_ranges_from_the_fermi_level": {"−1.5 to 0 eV": 1.53, "−0.3 to 0 eV": 0.9, "0 to 0.3 eV": 0.48, "0 to 1.5 eV": 0.32}, "shares_at_the_fermi_level_percent": {"Pd 4d": 76, "the rest": 24}, "states_at_the_fermi_level_per_eV_per_atom_of_its_element": {"Pd 4d": 0.55, "Cd 4d": 0.008}}, "ground_state": {"method": "r²SCAN", "program": "our DFT code", "energy_above_hull_meV_per_atom": 0, "magnetic_order": "none"}, "notes_on_the_results": {"notes": ["Within 1.5 eV of the Fermi level the density of states, per eV and atom and averaged over about 0.1 eV, is highest (2.45) at the lower end of that range. Within 1.5 eV of the Fermi level it is lowest (0.24) at +1.35 eV.", "The remaining notes are on the crystal's structure and ground state.", "Learned potentials relaxed some other structures of this formula and put them higher, and DFT didn't calculate them, so one may still be lower."]}, "run_times": {"this_property": ["Our DFT code, r²SCAN single point with density of states (4 atoms, 10×10×10 k-mesh, 18×18×18 k-mesh for the density of states): 16 s on 4 vCPUs (AMD EPYC)."]}}